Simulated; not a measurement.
{"formula": "SrGa2(SeO3)4", "space_group": "P-1", "property": "spin–orbit splittings at the band edges", "method": {"name": "r²SCAN with spin–orbit coupling", "program": "dft", "known_error": "In our tests on 11 semiconductors with no atom heavier than tellurium, r²SCAN's split-off energies were typically 5% under the measured ones (in Carrier and Wei, arXiv:cond-mat/0403409), while its gaps are usually too narrow, and its spin splittings have had only one test against measurement (Sakano et al., arXiv:1205.3005)."}, "notes": ["The bands, and so the gap, were made self-consistent with spin–orbit coupling, with no atom moved.", "The crystal has an inversion, which with time reversal keeps every level twofold, so no band's spins are split.", "Coordinates of k are in the reciprocal axes of the conventional cell.", "The remaining notes are on the crystal's structure and ground state.", "The gap in r²SCAN is typically 20 to 30% too narrow, by our tests."], "values": {"r²SCAN_gap_without_the_coupling_eV": 4.67, "r²SCAN_gap_with_the_coupling_eV": 4.67, "valence_top_at": "near k = (0.48, −0.02, 0.5)", "conduction_bottom_at": "near k = (0.25, −0.21, 0.17)", "valence_spin_splitting_meV": 0, "valence_spin_splitting_coefficient_α_eV_Å": 0, "conduction_spin_splitting_meV": 0, "conduction_spin_splitting_coefficient_α_eV_Å": 0}, "structure": {"cell": {"a": 5.148, "b": 6.886, "c": 14.879, "alpha": 85.79, "beta": 89.32, "gamma": 84.36}, "sites": [["Sr", "2i", 0.0725, 0.0067, 0.2507], ["Ga", "1a", 0, 0, 0], ["Ga", "1b", 0, 0, 0.5], ["Ga", "2i", 0.466, 0.4982, 0.249], ["Se", "2i", 0.0325, 0.5559, 0.6218], ["Se", "2i", 0.0372, 0.4445, 0.8797], ["Se", "2i", 0.4617, 0.1975, 0.5856], ["Se", "2i", 0.4849, 0.1961, 0.0834], ["O", "2i", 0.0015, 0.282, 0.9688], ["O", "2i", 0.0705, 0.7148, 0.5316], ["O", "2i", 0.121, 0.6516, 0.2061], ["O", "2i", 0.1927, 0.6519, 0.7073], ["O", "2i", 0.2027, 0.063, 0.6043], ["O", "2i", 0.2166, 0.9286, 0.8933], ["O", "2i", 0.2864, 0.3843, 0.3521], ["O", "2i", 0.2944, -0.0113, 0.4166], ["O", "2i", 0.2994, 1.0039, 0.081], ["O", "2i", 0.3606, 0.3929, 0.8561], ["O", "2i", 0.3972, 0.2542, 0.1907], ["O", "2i", 0.4958, 0.7514, 0.3051]], "relaxed_in": "r²SCAN", "starting_structure": "a calculated one from the Open Quantum Materials Database"}, "ground_state": {"method": "r²SCAN", "program": "dft", "energy_above_hull_meV_per_atom": 0, "magnetic_order": "none"}, "notes_on_the_results": {"notes": ["Without the coupling, neither edge is a threefold level that lies clear of the other bands, so no split-off energy is given."]}, "run_times": {"this_property": ["r²SCAN+SOC single point with band energies (38 atoms, 24 k-points, with a search for the band edges over many further k-points): 57 s on 16 vCPUs (AMD EPYC)."]}}